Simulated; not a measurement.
{"formula": "Cu2HgSiTe2S2", "space_group": "C2", "property": "point defect", "of": {"defect": "P on Si's site"}, "method": {"name": "r²SCAN supercell at one k-point, searched from several starting structures in PBEsol, corrected for its size, and set against HSE06's band edges", "program": "VASP 6.6.1, with our DFT code for the band edges and the permittivity, and pydefect 0.10.1 for the correction"}, "notes": ["The remaining notes are on the crystal's structure and ground state.", "r²SCAN puts Cu's and Ag's filled d levels too high, so such a compound's gap is typically 0.6 to 1.1 eV too narrow, and can close."], "caution": "Some of these results are doubtful; see the notes after them.", "structure": {"cell": {"a": 12.314, "b": 5.816, "c": 5.8, "beta": 116.01}, "sites": [["Cu", "4c", 0.2499, 0, 0.3033], ["Hg", "2a", 0, 0.5007, 0], ["Si", "2b", 0, 0.0482, 0.5], ["Te", "4c", 0.1412, 0.7927, 0.861], ["S", "4c", 0.1261, 0.2376, 0.4032]], "relaxed_in": "r²SCAN", "starting_structure": "a calculated one from the Open Quantum Materials Database"}, "values": {"host_band_gap_eV": 1.01, "stable_charges": [1, -1], "further_charges_may_be_stable": true, "transition_levels": [{"charges": "+1/-1", "above_valence_band_eV": 0.95, "below_conduction_band_eV": 0.06}], "formation_energy_with_fermi_level_at_valence_band_top_eV": {"+1": 1.05, "0": 2.02, "-1": 2.95}, "formation_energy_with_fermi_level_in_mid_gap_eV": 1.56, "growth_for_these_energies": {"favours_the_defect": "most", "chemical_potentials_from_elements_at_0_K_eV": {"P": -0.35, "Si": -0.28}, "in_equilibrium_with": ["the phases into which the crystal would decompose, in its place", "solid Cu₄Si from our own calculations", "solid SiS₂ from the Materials Project", "solid Cu₅Si₂S₇ (structure by analogy)", "solid CuSi₂P₃ from Alexandria"]}}, "ground_state": {"method": "r²SCAN", "program": "our DFT code", "energy_above_hull_meV_per_atom": 76, "magnetic_order": "none"}, "notes_on_the_results": {"notes": ["Charges from +1 to −1 were calculated, in a supercell of 48 atoms whose images lie 10.8 Å apart. There, at one mean-value k-point, away from Γ, VASP relaxed eleven defect structures with PBEsol, and then, with r²SCAN, the best at each charge that the defect held. A relaxation stops, often at its first step in the second functional, once it is predicted to gain under 4 meV more in the first or 8 meV in the second, and that gain is counted. One that runs out of steps may have up to 50 meV left. The size correction (after Kumagai and Oba) uses a static permittivity of 12.1 to 15.4 by axis, from our DFT code's perturbation theory with r²SCAN. That functional gives this crystal a direct gap of only 0.39 eV, so the permittivity is a rough one, from a coarse k-mesh that avoids the points of high symmetry.", "Aligned by the mean electrostatic potential, HSE06's valence-band top lies 0.51 eV below r²SCAN's, and its conduction-band bottom 0.12 eV above r²SCAN's, whose gap is 0.39 eV with the supercell's settings. These values leave out spin–orbit coupling, which narrows the ground state's gap by 0.04 eV. Unless it is said below, a deep level stays put while those edges move, so its depth changes by that edge's shift.", "The level (+1/−1) takes more than one electron at once, but there the charge 0 lies 0.02 eV higher, so near that a negative U isn't shown.", "At a charge of +1, it has 2 S at 2.13 Å and 2 Te at 2.57 Å, where Si had 2 S at 2.17 Å and 2 Te at 2.53 Å. At a charge of −1, it has 2 S at 2.38 to 2.45 Å and 2 Te at 2.65 Å, where Si had 2 S at 2.17 Å and 2 Te at 2.53 Å, and lies 0.4 Å off the site.", "These energies put the crystal 76 meV per atom above its competing phases of other formulas, so it is taken as level with them, which narrows the chemical potentials' range or fixes them.", "No growth is in equilibrium with so unstable a crystal. Its own atoms' chemical potentials are on average 0.08 eV higher than those that are used, and one element's may be many times that, which would shift the formation energies, but not the levels.", "The level (+1/−1) lies so near the conduction-band bottom that the charge −1 may not be stable. Only the nearest neighbours are listed, so longer bonds may be left out."], "on_the_method": {"known_error": "Twenty donors' levels were 0.15 eV from measured ones on average, but the seven deeper than 0.1 eV were 0.4 off and the worst 1.4; formation energies were 0.5 eV off for Schottky and Frenkel pairs, nearly all in halides, and a like calculation of neutral oxygen vacancies was 0.8 eV off."}}, "run_times": {"this_property": ["Our DFT code, r²SCAN single point (8 atoms, 48 k-points): 9 s on 4 vCPUs (AMD EPYC).", "Our DFT code, HSE06 single point with band energies (8 atoms, 75 k-points, bands at 2 k-points): 3.2 min on 16 vCPUs (Intel Xeon).", "Our DFT code, r²SCAN single point with band energies (8 atoms, 5×5×5 k-mesh, bands at 4 k-points): 17 s on 4 vCPUs (AMD EPYC).", "Our DFT code, r²SCAN DFPT permittivity and Born charges with their ground state (8 atoms, 50 k-points): 2.5 min on 16 vCPUs (AMD EPYC).", "Our DFT code, r²SCAN DFPT Γ-point phonons with their ground state (8 atoms, 50 k-points): 13 min on 16 vCPUs (Intel Xeon).", "pydefect, finite-size charge corrections, 10 runs: 2 to 3 s each on 4 vCPUs (AMD EPYC), summing to 27 s.", "Its runs, timed or not, include those on the perfect crystal, and any on an element, but not those behind its hull of competing phases."]}}